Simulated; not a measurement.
{"formula": "In3AlN4", "space_group": "Cm", "property": "Seebeck coefficient against doping and temperature", "of": {"carriers": "holes"}, "method": {"name": "Boltzmann equation at a constant relaxation time, on HSE06's bands with spin–orbit coupling, as our own script fitted them to its levels and r²SCAN's", "program": "The DFT code and BoltzTraP2 26.3.1", "known_error": "In our tests on 16 doped crystals with gaps under 1 eV in r²SCAN, it missed 66 measured coefficients by 20 μV/K in the median, and nine in ten by under 70."}, "notes": ["BoltzTraP2 interpolated the bands from 242 k-points that symmetry leaves distinct, and misses further points near the edges by about 2 meV.", "Each mass is that of one parabolic band with as many holes and the same conductivity or Seebeck coefficient.", "The values without an axis are for grains of all orientations side by side. In so low a symmetry the axes are the conductivity's principal ones, which are found anew at each doping and temperature.", "While one sign of carrier conducts, the coefficient depends on how the relaxation time changes with energy, and not on its length. The second set of values has scattering in proportion to the density of states, which in doped crystals missed measurements by more, nearly always falling short, and sometimes had the wrong sign.", "Doping only moves the Fermi level in the static crystal's bands, which is crude at 10²¹ per cm³. Phonon drag and polarons are left out, and whether the crystal can be so doped or so heated isn't calculated."], "caution": "Some of these results are doubtful; see the notes after them.", "structure": {"cell": {"a": 12.596, "b": 3.421, "c": 5.952, "beta": 117.86}, "sites": [["In", "2a", 0, 0, 0], ["In", "2a", 0.2424, 0, 0.9055], ["In", "2a", 0.4867, 0, 0.4897], ["Al", "2a", 0.7442, 0, 0.4169], ["N", "2a", 0.1964, 0, 0.2227], ["N", "2a", 0.4326, 0, 0.0973], ["N", "2a", 0.6818, 0, 0.6555], ["N", "2a", 0.9157, 0, 0.5901]], "relaxed_in": "r²SCAN", "starting_structure": "an ordered model of a disordered alloy, made by putting other elements into a structure from the Materials Project or the Crystallography Open Database and relaxing it with the learned potential PET-OMat"}, "values": {"net_doping_per_cm3": [1e+18, 1e+19, 1e+20, 1e+21], "seebeck_coefficient_microvolt_per_K": {"300 K": [515, 320, 151, 89], "600 K": [666, 469, 284, 152], "900 K": [755, 558, 364, 195]}, "seebeck_coefficient_with_scattering_by_density_of_states_microvolt_per_K": {"300 K": [439, 244, 76, 27], "600 K": [555, 358, 171, 67], "900 K": [611, 440, 249, 111]}, "seebeck_coefficient_by_axis_microvolt_per_K": {"best conducting": {"300 K": [495, 300, 127, 77], "600 K": [632, 435, 251, 137], "900 K": [730, 532, 341, 186]}, "second": {"300 K": [572, 376, 202, 102], "600 K": [720, 522, 330, 164], "900 K": [782, 584, 388, 200]}, "third": {"300 K": [557, 361, 184, 95], "600 K": [700, 502, 313, 161], "900 K": [777, 580, 385, 207]}}, "conductivity_over_relaxation_time_1e18_per_ohm_m_s": {"300 K": [0.029, 0.29, 2.4, 15], "600 K": [0.02, 0.2, 1.9, 15], "900 K": [0.017, 0.17, 1.6, 15]}, "conductivity_over_relaxation_time_by_axis_1e18_per_ohm_m_s": {"best conducting": {"300 K": [0.063, 0.61, 4.6, 20], "600 K": [0.034, 0.34, 3.0, 20], "900 K": [0.025, 0.25, 2.4, 20]}, "second": {"300 K": [0.014, 0.14, 1.5, 16], "600 K": [0.015, 0.15, 1.6, 16], "900 K": [0.016, 0.16, 1.6, 16]}, "third": {"300 K": [0.011, 0.1, 1.0, 9.0], "600 K": [0.0098, 0.097, 0.96, 9.2], "900 K": [0.0095, 0.095, 0.94, 9.3]}}, "undoped_seebeck_coefficient_microvolt_per_K": {"900 K": -647}, "undoped_seebeck_coefficient_with_scattering_by_density_of_states_microvolt_per_K": {"900 K": -773}, "undoped_seebeck_coefficient_by_axis_microvolt_per_K": {"best conducting": {"900 K": -570}, "second": {"900 K": -730}, "third": {"900 K": -645}}, "undoped_conductivity_over_relaxation_time_1e18_per_ohm_m_s": {"900 K": 0.001}, "undoped_conductivity_over_relaxation_time_by_axis_1e18_per_ohm_m_s": {"best conducting": {"900 K": 0.0011}, "second": {"900 K": 0.001}, "third": {"900 K": 0.00098}}, "undoped_carriers_of_each_sign_per_cm3": {"900 K": 5800000000000000.0}, "fermi_level_below_the_valence_band_top_eV": {"300 K": [-0.09, -0.03, 0.04, 0.17], "600 K": [-0.26, -0.14, -0.02, 0.15], "900 K": [-0.46, -0.28, -0.1, 0.11]}, "conductivity_mass_in_electron_masses": {"300 K": [0.96, 0.99, 1.2, 1.9], "600 K": [1.4, 1.4, 1.5, 1.8], "900 K": [1.7, 1.7, 1.7, 1.9]}, "seebeck_mass_in_electron_masses": {"300 K": [1.2, 1.2, 1.3, 3.2], "600 K": [1.9, 1.9, 2.1, 3.1], "900 K": [2.5, 2.5, 2.6, 3.1]}, "highest_power_factor_over_relaxation_time_1e10_W_per_m_K2_s": {"300 K": 12, "600 K": 35, "900 K": 57}, "doping_at_that_power_factor_per_cm3": {"300 K": 1e+21, "600 K": 1e+21, "900 K": 1e+21}, "seebeck_coefficient_at_that_power_factor_microvolt_per_K": {"300 K": 89, "600 K": 152, "900 K": 195}, "with_a_coefficient_of_at_least_100_microvolt_per_K": {"highest_power_factor_over_relaxation_time_1e10_W_per_m_K2_s": {"300 K": 7.4}, "doping_at_that_power_factor_per_cm3": {"300 K": 4e+20}, "seebeck_coefficient_at_that_power_factor_microvolt_per_K": {"300 K": 100}}, "gap_of_these_bands_eV": 1.42}, "ground_state": {"method": "r²SCAN", "program": "dft", "energy_above_hull_meV_per_atom": 69, "magnetic_order": "none"}, "notes_on_the_results": {"notes": ["The bands are r²SCAN's, corrected by a fit to HSE06's own levels at 66 k-points. Near the edges the fit misses a point that is left out of it by about 3 meV, on average.", "The bands have a gap of 1.42 eV, against a gap of 0.74 eV in r²SCAN with spin–orbit coupling.", "Within 0.3 eV of their top, the valence bands have maxima at Γ (one valley), at Γ (one valley, 0.13 eV lower) and at Γ (one valley, 0.19 eV lower).", "At 900 K and light doping, the undoped crystal's own electrons and holes shrink the second set's values, which then hang on the gap.", "The undoped values hang on the gap, and the coefficient above all on the assumption that electrons and holes have the same relaxation time. At 900 K they hold only for a perfect crystal, since a real one's defects can outnumber so few carriers. At 900 K the coefficient can be tens of μV/K off, since the sums count no state over 18 kT from the Fermi level. At 300 and 600 K the gap is too wide for the sums to give them.", "The highest power factor is sought among the dopings of 10¹⁷ to 10²¹ per cm³ that give the coefficient the carriers' own sign, and leave the Fermi level within 0.5 eV of the gap. At 300, 600 and 900 K it is still rising at one of those limits. At 300 K its coefficient is under 100 μV/K in size, so the carriers' own conduction of heat would leave a poor thermoelectric.", "The remaining notes are on the crystal's structure and ground state.", "At its size, the gap in r²SCAN is typically 20 to 40% too narrow, by our tests, and can be under half the real one."]}, "run_times": {"this_property": ["r²SCAN+SOC single point with band energies, 5 runs (8 atoms, 160 k-points): from 6 s (bands at 18 k-points) to 14 s (bands at 55 k-points) on 16 vCPUs (AMD EPYC), summing to 54 s.", "Gaussian-process model of a hybrid's correction to the bands, 3 runs: 2 to 3 s each on 4 vCPUs (AMD EPYC), summing to 7 s.", "HSE06+SOC single point with band energies, 2 runs (8 atoms, 48 k-points, light settings): 50 s (bands at 20 k-points) and 77 s (bands at 28 k-points) on 16 vCPUs (AMD EPYC).", "BoltzTraP2, band interpolation and Boltzmann transport (8 atoms, 12 bands, 242 irreducible k-points): 45 s on 4 vCPUs (AMD EPYC).", "BoltzTraP2, band interpolation and search for valleys (8 atoms, 12 bands, 242 irreducible k-points): 32 s on 4 vCPUs (AMD EPYC).", "Together these used 54 vCPU-minutes."]}}